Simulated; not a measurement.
{"formula": "In4(P2S6)3", "space_group": "P2_1/c", "property": "relaxed structure and ground state", "method": {"name": "optB86b-vdW", "program": "VASP 6.6.1", "in_general": "The crystal is relaxed with density functional theory in VASP, a plane-wave PAW code, using optB86b-vdW, a nonlocal van der Waals functional, with spin. DFT starts from a learned potential's guess (PET-MAD or PET-OMat) where that lies near the starting structure, and from the starting structure too where the guess goes far. A few collinear magnetic orders are tried wherever a moment survives, and the relaxation keeps the starting symmetry unless such an order lowers it. All this is at 0 K, for perfectly ordered crystals, without zero-point energy, spin–orbit coupling or a Hubbard U. VASP gives the energies, forces and stresses, and our own optimiser moves the atoms and the cell, with the stress corrected for the finite cutoff."}, "notes": ["Its formula, as written here, counts as 2 formula units."], "values": {"volume_Å3_per_atom": 22.47, "density_g_per_cm3": 3.23, "formation_energy_eV_per_atom": -0.396, "band_gap_eV": 1.44, "least_direct_gap_eV": 1.52, "magnetic_order": "none"}, "structure": {"cell": {"a": 6.828, "b": 10.567, "c": 18.284, "beta": 107.44}, "sites": [["In", "4e", 0.0007, 0.1495, 0.3239], ["In", "4e", 0.0018, 0.1793, 0.0112], ["P", "4e", 0.1709, 0.0094, 0.8534], ["P", "4e", 0.1733, 0.5134, 0.6861], ["P", "4e", 0.1725, 0.0032, 0.5162], ["S", "4e", 0.2504, 0.5064, 0.5837], ["S", "4e", 0.2495, 0.5125, 0.918], ["S", "4e", 0.2508, 0.1749, 0.9169], ["S", "4e", 0.2548, 0.0212, 0.7564], ["S", "4e", 0.2555, 0.6587, 0.0825], ["S", "4e", 0.2616, 0.6535, 0.4129], ["S", "4e", 0.2612, 0.6739, 0.7474], ["S", "4e", 0.2629, 0.15, 0.2443], ["S", "4e", 0.2641, 0.1554, 0.5862]], "relaxed_in": "optB86b-vdW", "starting_structure": "a measured one from the Crystallography Open Database", "before_relaxation": {"space_group": "P2_1/c", "cell": {"a": 6.842, "b": 10.528, "c": 18.266, "beta": 107.67}, "sites": [["In", "4e", 0.0017, 0.1505, 0.3237], ["In", "4e", 0.0024, 0.1801, 0.012], ["P", "4e", 0.1702, 0.008, 0.8538], ["P", "4e", 0.1697, 0.5129, 0.6851], ["P", "4e", 0.1706, 0.0023, 0.5161], ["S", "4e", 0.2454, 0.5045, 0.5837], ["S", "4e", 0.2462, 0.5104, 0.918], ["S", "4e", 0.2476, 0.1735, 0.9162], ["S", "4e", 0.2523, 0.0173, 0.7567], ["S", "4e", 0.2518, 0.6574, 0.0814], ["S", "4e", 0.259, 0.6532, 0.4138], ["S", "4e", 0.2588, 0.674, 0.7457], ["S", "4e", 0.261, 0.149, 0.2445], ["S", "4e", 0.2622, 0.155, 0.5847]]}}, "measured": ["Measured at an unlisted temperature: a = 6.842 Å, b = 10.528 Å, c = 18.266 Å and β = 107.67° (Diehl and Carpentier, Acta Crystallographica B 34, 1097, 1978; COD 2106499). The relaxed volume is 0.4% larger. In the measured cell, the relaxed fractional coordinates put every atom within 0.05 Å of its measured place."], "notes_on_the_results": {"notes": ["Relaxed In₄(P₂S₆)₃ (its formula unit is taken as In₂P₃S₉): space group P2_1/c, 56 atoms in the primitive cell, 22.47 Å³ per atom, 3.23 g/cm³", "Neighbours: In1 and In2 have 6 S at 2.58 to 2.79 Å [InS₆ octahedron, angles 80 to 106°]. P1, P2 and P3 have 3 S at 2.02 to 2.09 Å and 1 P at 2.24 to 2.25 Å. S1, S3 and S5 have 1 P at 2.08 to 2.09 Å and 2 In at 2.67 to 2.79 Å. S2, S4, S6, S7, S8 and S9 have 1 P at 2.02 to 2.04 Å and 1 In at 2.58 to 2.65 Å (P–S–In 98 to 106°). The shortest In–In distance is 3.81 Å.", "The strongest bonds, judged by their lengths, form layers, and the shortest contact between those is S–S at 3.67 Å.", "Formation energy: −0.396 eV per atom, from tetragonal In (space group I4/mmm), black P (space group Cmce; measured enthalpies usually start from red P or else from white P, which lies higher) and orthorhombic S₈ (space group Fddd).", "Magnetism: no moments survive from a start with parallel spins.", "Band gap (optB86b-vdW): 1.44 eV, indirect, from the zone-boundary point k = (0.5, 0, 0) to Γ. The least direct gap is 1.52 eV, at Γ. Here k is in the reciprocal axes of the conventional cell."]}, "run_times": {"this_calculation": ["The learned potential PET-MAD, first guess at the structure, which DFT may not use (56 atoms): 12 s on 4 vCPUs (Intel Xeon).", "VASP, optB86b-vdW single point (56 atoms, 4 k-points, spin-polarised, light settings): 5.3 min on 32 vCPUs (AMD EPYC).", "The learned potential PET-OMat, finite-difference Hessian to precondition DFT's relaxation, 2 runs (56 atoms): 28 s each on 4 vCPUs (AMD EPYC).", "VASP, optB86b-vdW relaxation, 2 runs (56 atoms): 23 min (24 k-points, 3 steps) and 24 min (4 k-points, 6 steps) on 32 vCPUs (AMD EPYC).", "VASP, optB86b-vdW single point with band energies (56 atoms, 12 k-points, bands at 49 k-points): 38 min on 32 vCPUs (AMD EPYC).", "Together these used 48 vCPU-hours."]}}